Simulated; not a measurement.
{"formula": "K3Bi2(AsO4)3", "space_group": "C2/c", "property": "spin–orbit splittings at the band edges", "method": {"name": "r²SCAN with spin–orbit coupling", "program": "dft", "known_error": "In our tests on 11 semiconductors with no atom heavier than tellurium, r²SCAN's split-off energies were typically 5% under the measured ones (in Carrier and Wei, arXiv:cond-mat/0403409), while its gaps are usually too narrow, and its spin splittings have had only one test against measurement (Sakano et al., arXiv:1205.3005)."}, "notes": ["The bands, and so the gap, were made self-consistent with spin–orbit coupling, with no atom moved.", "The crystal has an inversion, which with time reversal keeps every level twofold, so no band's spins are split.", "Coordinates of k are in the reciprocal axes of the conventional cell.", "The remaining notes are on the crystal's structure and ground state.", "With spin–orbit coupling a gap in r²SCAN is usually too narrow, so it needn't be nearer the real one than the gap without."], "caution": "The crystal's structure or ground state is in some doubt; see the notes after the results.", "structure": {"cell": {"a": 14.01, "b": 13.782, "c": 7.026, "beta": 114.52}, "sites": [["K", "4a", 0, 0, 0], ["K", "4e", 0, 0.223, 0.25], ["K", "4e", 0, 0.4823, 0.25], ["Bi", "8f", 0.2361, 0.3553, 0.1654], ["As", "4e", 0, 0.7438, 0.25], ["As", "8f", 0.2429, 0.3921, 0.6398], ["O", "8f", 0.0678, 0.3339, 0.9517], ["O", "8f", 0.0739, 0.1852, 0.6705], ["O", "8f", 0.1464, 0.0655, 0.365], ["O", "8f", 0.168, 0.4814, 0.6692], ["O", "8f", 0.1721, 0.3343, 0.4084], ["O", "8f", 0.2301, 0.1876, 0.1565]], "relaxed_in": "r²SCAN", "starting_structure": "a measured one from the Crystallography Open Database"}, "values": {"r²SCAN_gap_without_the_coupling_eV": 4.11, "r²SCAN_gap_with_the_coupling_eV": 3.45, "valence_top_at": "near k = (0.56, 0, −0.5)", "conduction_bottom_at": "near k = (0.62, 0.04, −0.54)", "valence_spin_splitting_meV": 0, "valence_spin_splitting_coefficient_α_eV_Å": 0, "conduction_spin_splitting_meV": 0, "conduction_spin_splitting_coefficient_α_eV_Å": 0}, "ground_state": {"method": "r²SCAN", "program": "dft", "energy_above_hull_meV_per_atom": 0, "magnetic_order": "none"}, "notes_on_the_results": {"notes": ["Without the coupling, neither edge is a threefold level that lies clear of the other bands, so no split-off energy is given.", "The remaining notes are on the crystal's structure and ground state.", "The ground state's band edges weren't searched for again with spin–orbit coupling, so its gap with that may be too wide.", "Without spin–orbit coupling, a wide gap in r²SCAN of an oxide of Bi is typically within about 10% of the measured edge of absorption."]}, "run_times": {"this_property": ["r²SCAN+SOC single point with band energies (40 atoms, 18 k-points, with a search for the band edges over many further k-points): 43 s on 16 vCPUs (AMD EPYC)."]}}